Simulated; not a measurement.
{"formula": "NdScO3", "space_group": "Pnma", "property": "relaxed structure and ground state", "method": {"name": "SCAN", "program": "VASP 6.6.1", "in_general": "The crystal is relaxed with density functional theory in VASP, a plane-wave PAW code, using SCAN, a meta-GGA functional, with spin. DFT starts from a learned potential's guess (PET-MAD or PET-OMat) where that lies near the starting structure, and from the starting structure too where the guess goes far. A few collinear magnetic orders are tried wherever a moment survives, and the relaxation keeps the starting symmetry unless such an order lowers it. All this is at 0 K, for perfectly ordered crystals, without zero-point energy, spin–orbit coupling, a Hubbard U or long-range dispersion forces. VASP gives the energies, forces and stresses, and our own optimiser moves the atoms and the cell, with the stress corrected for the finite cutoff.", "caveats": ["Holding 4f in the core can leave false steps in formation energy against La and Lu, which keep it in the valence. We haven't measured them in SCAN. A frozen 4f shell overstates the lanthanides' contraction. In our r²SCAN tests against measured cells, insulators' volumes were typically 2% too large with Pr or Nd and 1 to 2% too small with Dy to Tm, against 0.5% too large with Y, La or Lu.", "Our PAW files hold the 4f electrons of Nd in the core, as those of a trivalent ion, so its 4f moments and levels are left out unless a method treats that shell by name."]}, "notes": ["Nd is calculated as trivalent, with its 4f electrons held in the core, so their moment and levels are left out.", "Holding 4f in the core can leave false steps in formation energy against La and Lu, which keep it in the valence. We haven't measured them in SCAN. A frozen 4f shell overstates the lanthanides' contraction. In our r²SCAN tests against measured cells, insulators' volumes were typically 2% too large with Pr or Nd and 1 to 2% too small with Dy to Tm, against 0.5% too large with Y, La or Lu."], "values": {"volume_Å3_per_atom": 12.88, "density_g_per_cm3": 6.12, "formation_energy_eV_per_atom": -3.834, "band_gap_eV": 4.95, "least_direct_gap_eV": 4.95, "magnetic_order_without_4f_moments": "none"}, "structure": {"cell": {"a": 5.777, "b": 8.007, "c": 5.568}, "sites": [["Nd", "4c", 0.0547, 0.25, 0.4845], ["Sc", "4a", 0, 0, 0], ["O", "4c", 0.4598, 0.25, 0.6101], ["O", "8d", 0.2004, 0.5582, 0.6997]], "relaxed_in": "SCAN", "starting_structure": "a measured one from the Crystallography Open Database", "before_relaxation": {"space_group": "Pnma", "cell": {"a": 5.777, "b": 8.007, "c": 5.581}, "sites": [["Nd", "4c", 0.0526, 0.25, 0.4872], ["Sc", "4a", 0, 0, 0], ["O", "4c", 0.4573, 0.25, 0.6056], ["O", "8d", 0.1961, 0.5573, 0.6983]]}}, "measured": ["Measured at an unlisted temperature: a = 5.777 Å, b = 8.007 Å and c = 5.581 Å (Liferovich and Mitchell, Journal of Solid State Chemistry 177, 2188, 2004; COD 1532827). The relaxed volume is 0.2% smaller. In the measured cell, the relaxed fractional coordinates put every atom within 0.03 Å of its measured place."], "notes_on_the_results": {"notes": ["Relaxed NdScO₃: space group Pnma, 20 atoms in the primitive cell, 12.88 Å³ per atom, 6.12 g/cm³", "Neighbours: Nd has 8 O at 2.32 to 2.87 Å [1 more O at 3.36 Å]. Sc has 6 O (2 at 2.09 and 4 at 2.11 Å) [ScO₆ octahedron]. O1 has 2 Sc at 2.11 Å (144° apart) and 2 Nd at 2.32 and 2.44 Å. O2 has 2 Sc at 2.09 and 2.11 Å (146° apart) and 3 Nd (1 at 2.36, 1 at 2.62 and 1 at 2.87 Å). The shortest Nd–Sc distance is 3.26 Å and Nd–Nd 3.89 Å.", "Formation energy: −3.834 eV per atom, from double hcp Nd (space group P6_3/mmc), hcp Sc (space group P6_3/mmc, ferromagnetic in SCAN, unlike the real metal) and O₂ molecules.", "Magnetism: no moments survive from a start with parallel spins. Nd's 4f moment is left out, since its 4f electrons are held in the core.", "Band gap (SCAN): 4.95 eV, direct, at Γ."]}, "run_times": {"this_calculation": ["The learned potential PET-OMat, first guess at the structure, which DFT may not use (20 atoms): 8 s on 4 vCPUs (AMD EPYC).", "VASP, SCAN single point, 2 runs (20 atoms): 8.1 min (24 k-points, spin-polarised, light settings) and 11 min (90 k-points) on 4 vCPUs (AMD EPYC).", "The learned potential PET-OMat, finite-difference Hessian to precondition DFT's relaxation (20 atoms): 12 s on 4 vCPUs (AMD EPYC).", "VASP, SCAN relaxation (20 atoms, 24 k-points, 5 steps): 4.3 min on 16 vCPUs (AMD EPYC).", "VASP, SCAN single point with band energies (20 atoms, 36 k-points, bands at 76 k-points): 7.7 min on 16 vCPUs (Intel Xeon).", "Together these used 4.5 vCPU-hours."]}}